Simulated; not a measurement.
{"formula": "Hf2Ni2InBi", "space_group": "I-42d", "property": "spin–orbit splittings at the band edges", "method": {"name": "r²SCAN with spin–orbit coupling", "program": "dft", "known_error": "In our tests on 11 semiconductors with no atom heavier than tellurium, r²SCAN's split-off energies were typically 5% under the measured ones (in Carrier and Wei, arXiv:cond-mat/0403409), while its gaps are usually too narrow, and its spin splittings have had only one test against measurement (Sakano et al., arXiv:1205.3005)."}, "notes": ["The bands, and so the gap, were made self-consistent with spin–orbit coupling, with no atom moved.", "The remaining notes are on the crystal's structure and ground state.", "Without spin–orbit coupling, the gap in r²SCAN of a compound of Pb, Bi or Po can be far wider than the real one, as it is in PbTe and Bi₂Te₃."], "values": {"r²SCAN_gap_without_the_coupling_eV": 0.41, "r²SCAN_gap_with_the_coupling_eV": 0.36, "valence_top_at": "Γ", "conduction_bottom_at": "Γ", "valence_spin_splitting_meV": 0, "valence_spin_splitting_coefficient_α_eV_Å": "under 0.05", "conduction_spin_splitting_meV": 4, "conduction_spin_splitting_coefficient_α_eV_Å": 0.2}, "structure": {"cell": {"a": 6.136, "c": 12.3}, "sites": [["Hf", "8c", 0, 0, 0.2438], ["Ni", "8d", 0.2511, 0.25, 0.125], ["In", "4a", 0, 0, 0], ["Bi", "4b", 0, 0, 0.5]], "relaxed_in": "r²SCAN", "starting_structure": "a calculated one from the Open Quantum Materials Database"}, "ground_state": {"method": "r²SCAN", "program": "dft", "energy_above_hull_meV_per_atom": 0, "magnetic_order": "none"}, "notes_on_the_results": {"notes": ["Without the coupling, the valence edge at Γ has three levels within 21 meV. With it, the second pair of levels there lies 74 meV lower than the first, and the third 90 meV lower. The closest fit to one threefold level has a split-off energy of 80 meV, with the reverse of the coupling's sign in p orbitals. That doesn't count as a value, since without the coupling another level lies 601 meV lower, and the coupling here may be strong enough to mingle the two.", "Without the coupling, the conduction edge isn't a threefold level that lies clear of the other bands, so it gets no split-off energy.", "Spins at the valence edge: the band's two branches lie within 1 meV of each other. Near Γ they have no splitting that is linear in k, or one with a coefficient under 0.05 eV Å. The fit gives about 0.010, which is too small to be resolved here.", "Spins at the conduction edge: the band's two branches lie 4.3 meV apart. The edge lies 0.012 Å⁻¹ from Γ, where time reversal makes them meet, and under 1 meV lower than the band there. Near Γ they part by 2αk, with a linear coefficient α of 0.20 eV Å across [0 0 1] and next to nothing along it. The spins turn the opposite way to k as k goes round the point, in Dresselhaus's pattern. Their component along any one axis makes up at most 50% of their squared length, with each direction of k weighted by its splitting squared. Rashba's pattern makes up 0% of the spins' squared length, with the same weights."]}, "run_times": {"this_property": ["r²SCAN+SOC single point with band energies (12 atoms, 75 k-points, with a search for the band edges over many further k-points): 62 s on 16 vCPUs (AMD EPYC)."]}}